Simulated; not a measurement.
{"film": "amorphous La₂Si₂O₇", "guest": "Bi", "charge": "+1", "method": "Plane-wave PAW DFT in our DFT code, at Γ, in fixed periodic cells with one added atom of the guest. Many starts were proposed by a learned potential, and r²SCAN found every structure here, with a cutoff of 330 eV, coarse grids and a held total spin. Energies are single points at those structures, with a free spin and the program's search for lower electronic states, in r²SCAN, r²SCAN+rVV10 and PBEsol at 570 eV, and in HSE06 and DD-PBE0 at 510 eV. (The cutoffs are smooth, and the program's warnings quote their upper ends, 10% higher.) Another method may prefer another site, spin or path than r²SCAN's. DD-PBE0 is PBE0 with 1/ε∞ of exact exchange, here 0.31. A full shell with a wide gap was tested for a magnetic state only in r²SCAN. There is no spin–orbit coupling, and no thermal or zero-point term. A cell's highest filled and lowest empty Kohn–Sham levels are given where they lie at the guest, shifted for its images, which can put them outside the gap.", "cells": "The film is modelled by 6 periodic cells, with no surface, which were chosen from 8 for a low energy, a wide gap and few dangling bonds. First the learned potential PET-MAD-S 1.6 quenched them from the melt at a median rate of about 70 K/ps, with springs to keep hot anions from pairing. r²SCAN, in an earlier build of our DFT code, then aged each by keeping whichever of over 100 local disturbances lowered it, and r²SCAN+rVV10 relaxed it to zero stress. This record uses 2 of them.", "check_against_measurements": "This film and charge haven't been checked. In the method's main check, which it missed, singly charged ions' barriers in SiO₂ and As₂Se₃ were about a quarter too low. Six looser comparisons were from 56% too low to 31% too high, and four disputed or doubtful measurements were missed by factors of 2 to 9.", "known_errors": "Cells' barriers scatter by a median 21% of their mean. A missed chain leaves a barrier too high, and a missed site too low. Searched twice as hard from another seed, 11 barriers under 2.8 eV moved by a mean of 7% (37% at worst). Higher ones are usually too high: 11 moved by a mean of 12% (39% at worst), mostly downwards. The RPA, at r²SCAN's structures, differed from 113 full shells' barriers by a mean of 4%, and VASP's r²SCAN from 14 barriers by 1%. In cells four times as large, 9 barriers at charge +1 moved by a mean of 1.4%, and 3 other saddles weren't found again. Real films have rarer and deeper traps, and other defects, than a few small cells do.", "film_alone": {"atoms_in_a_cell": {"La": 20, "O": 70, "Si": 20}, "density_g_per_cm3": 4.71, "r²SCAN_permittivity_at_Γ_as_a_median_of_three_cells": {"static": 13.55, "optical": 3.24}, "gap_at_Γ_eV": {"r²SCAN": 4.78, "r²SCAN+rVV10": 4.72, "PBEsol": 4.19, "HSE06": 6.01, "DD-PBE0": 7.32}}, "definitions": "A cell's barrier is the highest top on the lowest chain of hops found that takes the guest from its lowest site to a site at least 10 Å away, and counts from the lowest site. The search, in r²SCAN, pulled the guest from the low sites in many directions, ran elastic bands between some of them, converged the saddles that mattered, and relaxed to both sides of each. The other methods were run only at the first site and r²SCAN's one or two highest tops, so they can miss their own highest. It's that atom's own barrier, with no field and no other defect. The charge is the whole cell's, and the barrier has no correction for its images. The film's strain energy is that of its atoms as they stand, with the guest taken away, over the untouched film. Its lasting change compares the last site with the first, each emptied and relaxed. Two of the film's atoms count as bonded up to 0.33 Å over their covalent radii's sum, unless both are Si, Ge, B or P and they share two or more N, O or C neighbours. A bond is listed as broken or made only if their distance also changes by over 0.5 Å, and a metal's contacts with metals, Si or Ge aren't listed.", "this_charge's_mean_energy_over_the_stablest_at_mid-gap_eV": {"r²SCAN": 0.26, "HSE06": 0.46}, "mean_barrier_eV": {"r²SCAN": 3.11, "r²SCAN+rVV10": 3.07, "PBEsol": 2.77, "HSE06": 3.15, "DD-PBE0": 3.18}, "methods_spread_percent_of_r²SCAN's": 13, "methods_agree_on_the_cells'_order": true, "rates": {"about": "log₁₀ of the rate a second of such a move, from each method's mean barrier, with an assumed prefactor of 10¹³ a second, no field, and the film and the charge unchanged. An error of 0.2 eV is 1.5 powers of ten at 400 °C.", "100 °C": {"r²SCAN": -29.0, "r²SCAN+rVV10": -28.5, "PBEsol": -24.4, "HSE06": -29.5, "DD-PBE0": -29.9, "r²SCAN's_slowest_and_fastest_cells": [-35.4, -22.5]}, "400 °C": {"r²SCAN": -10.3, "r²SCAN+rVV10": -10.0, "PBEsol": -7.7, "HSE06": -10.6, "DD-PBE0": -10.8, "r²SCAN's_slowest_and_fastest_cells": [-13.8, -6.7]}}, "by_cell": {"cell 1": {"search": "8 paths that a learned potential proposed, 273 pulls and 8 bands met 188 sites and 49 converged saddles, in 18,083 force calls, of which the last 554 gained little or nothing.", "barrier_eV": {"r²SCAN": 3.58, "r²SCAN+rVV10": 3.56, "PBEsol": 3.03, "HSE06": 3.54, "DD-PBE0": 3.59}, "r²SCAN": {"lowest_site": {"film's_bonds_changed": {"broken": {"La–O": 7}, "made": {"La–O": 9}}, "neighbours_Å": "O 2.23, O 2.30, O 2.37, La 3.40", "guest's_Bader_charge_e": 0.81, "cell's_moment_μB": 0, "highest_filled_level": {"over_the_film's_valence_edge_eV": 2.17, "share_on_the_guest": 0.55}, "film's_strain_energy_eV": 1.44, "atoms_within_3.6_Å_of_the_guest_xyz": "O -1.17 -0.36 1.87; O 1.09 -1.82 0.90; O -0.76 2.16 0.58; O 1.05 -0.76 -2.75; O -0.29 1.54 -2.74; La 1.52 2.94 -0.35; Si 0.12 -3.15 1.08; O -1.06 -3.16 -0.02; O -3.30 0.34 0.45; Si -2.80 -0.47 1.77; La -0.99 -2.12 -2.47; Si 1.08 0.77 -3.27; O -2.80 1.23 -1.87"}, "highest_top": {"distance_from_the_lowest_site_Å": 4.1, "film's_bonds_changed_since_then": {"broken": {"La–O": 13}, "made": {"La–O": 13, "Si–O": 1}}, "neighbours_Å": "O 2.23, O 2.38, O 2.61, La 3.47", "guest's_Bader_charge_e": 0.8, "cell's_moment_μB": 0, "highest_filled_level": {"over_the_film's_valence_edge_eV": 1.62, "share_on_the_guest": 0.55}, "lowest_empty_level": {"over_the_film's_valence_edge_eV": 2.89, "share_on_the_guest": 0.52}, "film's_strain_energy_eV": 4.51}, "hops": [{"top_is": "the highest point of a pull or a band, as no saddle converged", "neighbours_at_the_top_Å": "O 2.20, O 2.25, O 2.50, La 3.04, La 3.06", "neighbours_there_Å": "O 2.28, O 2.31, O 2.35, O 2.72", "guest_moves_Å": 0.6, "film's_largest_move_Å": 2.8, "lesser_sites_passed": 2}, {"neighbours_at_the_top_Å": "O 2.28, O 2.40, O 2.46, O 2.50, La 3.19", "neighbours_there_Å": "O 2.27, O 2.43, O 2.47, O 2.56, La 3.27, La 3.93", "guest_moves_Å": 3.4, "film's_largest_move_Å": 1.7, "lesser_sites_passed": 2}, {"neighbours_at_the_top_Å": "O 2.23, O 2.38, O 2.61, La 3.47", "neighbours_there_Å": "O 2.24, O 2.39, O 2.58, La 3.22", "guest_moves_Å": 2.4, "film's_largest_move_Å": 1.7, "lesser_sites_passed": 1}, {"neighbours_at_the_top_Å": "O 2.20, O 2.34, O 2.37", "neighbours_there_Å": "O 2.31, O 2.32, O 2.47, O 2.56, La 3.68", "guest_moves_Å": 5.4, "film's_largest_move_Å": 2.5, "lesser_sites_passed": 6}, {"neighbours_at_the_top_Å": "O 2.28, O 2.32, O 2.50, O 2.73, La 3.05", "neighbours_there_Å": "O 2.18, O 2.47, O 2.47, La 3.15, La 3.17", "guest_moves_Å": 1.8, "film's_largest_move_Å": 1.3, "lesser_sites_passed": 1}, {"neighbours_at_the_top_Å": "O 2.30, O 2.32, O 2.36, La 3.24", "guest_moves_Å": 1.6, "film's_largest_move_Å": 1.4}], "film's_bonds_changed_at_the_end": {"broken": {"La–O": 14}, "made": {"La–O": 10}}, "lasting_change_in_the_film_eV": -0.21}}, "cell 2": {"search": "5 paths that a learned potential proposed, 237 pulls and 12 bands met 133 sites and 32 converged saddles, in 12,575 force calls, of which the last 4,138 gained little or nothing.", "barrier_eV": {"r²SCAN": 2.63, "r²SCAN+rVV10": 2.59, "PBEsol": 2.51, "HSE06": 2.76, "DD-PBE0": 2.77}, "r²SCAN": {"lowest_site": {"film's_bonds_changed": {"broken": {"La–O": 2}}, "neighbours_Å": "O 2.27, O 2.35, O 2.49, O 2.57, La 3.21", "guest's_Bader_charge_e": 0.84, "cell's_moment_μB": 0, "highest_filled_level": {"over_the_film's_valence_edge_eV": 1.82, "share_on_the_guest": 0.55}, "lowest_empty_level": {"over_the_film's_valence_edge_eV": 4.29, "share_on_the_guest": 0.33}, "film's_strain_energy_eV": 1.15}, "highest_top": {"distance_from_the_lowest_site_Å": 6.3, "film's_bonds_changed_since_then": {"broken": {"La–O": 5}, "made": {"La–O": 10}}, "neighbours_Å": "O 2.16, O 2.56, O 2.66, O 2.67, La 3.13", "guest's_Bader_charge_e": 0.87, "cell's_moment_μB": 0, "highest_filled_level": {"over_the_film's_valence_edge_eV": 1.75, "share_on_the_guest": 0.51}, "lowest_empty_level": {"over_the_film's_valence_edge_eV": 3.31, "share_on_the_guest": 0.48}, "film's_strain_energy_eV": 3.25}, "hops": [{"neighbours_at_the_top_Å": "O 2.39, O 2.40, O 2.65, La 3.18, La 3.51", "neighbours_there_Å": "O 2.23, O 2.39, O 2.56", "guest_moves_Å": 0.9, "film's_largest_move_Å": 1.4, "lesser_sites_passed": 2}, {"top_is": "the highest point of a pull or a band, as no saddle converged", "neighbours_at_the_top_Å": "O 2.19, O 2.45, O 2.69", "neighbours_there_Å": "O 2.30, O 2.35, O 2.51, O 2.58, La 3.19", "guest_moves_Å": 1.0, "film's_largest_move_Å": 2.3, "lesser_sites_passed": 2}, {"neighbours_at_the_top_Å": "O 2.13, O 2.27, O 2.72, La 3.31", "neighbours_there_Å": "O 2.17, O 2.23, O 2.46, La 3.38", "guest_moves_Å": 2.0, "film's_largest_move_Å": 1.2, "lesser_sites_passed": 1}, {"neighbours_at_the_top_Å": "O 2.16, O 2.56, O 2.66, O 2.67, La 3.13", "guest_moves_Å": 4.9, "film's_largest_move_Å": 1.6, "lesser_sites_passed": 4}, {"neighbours_at_the_top_Å": "O 2.28, O 2.38, O 2.41", "neighbours_there_Å": "O 2.14, O 2.35, O 2.59, La 3.25", "guest_moves_Å": 2.8, "film's_largest_move_Å": 1.7, "lesser_sites_passed": 2}, {"neighbours_at_the_top_Å": "O 2.15, O 2.43, O 2.45", "guest_moves_Å": 3.5, "film's_largest_move_Å": 1.0, "lesser_sites_passed": 1}], "film's_bonds_changed_at_the_end": {"broken": {"La–O": 15}, "made": {"La–O": 18}}, "lasting_change_in_the_film_eV": 0.5}}}, "doubts": ["Some of these results are doubtful; see the notes after them."], "notes_on_the_results": {"doubts": ["The search in cell 1 was still finding lower chains or sites near its end."]}, "run_times": ["further relaxations at one charge, in r²SCAN at the searches' cutoff, in our DFT code, 2 runs (111 atoms): 95 to 103 s each on one H100.", "a stretch of the search for hops, in r²SCAN at the searches' cutoff, in our DFT code, 4 runs (111 atoms): 431 to 1,527 s each on one H100.", "searches for saddles and their ends with a learned potential, and not DFT, 4 runs (111 atoms): 444 to 725 s each on one shared H100.", "saddles from proposed paths, in r²SCAN at the searches' cutoff, in our DFT code, 2 runs (111 atoms): 147 to 176 s each on one H100.", "single points in r²SCAN, with the search for lower states, in our DFT code, 8 runs (110 to 111 atoms): 103 to 950 s each on 8 vCPUs (AMD EPYC 9755).", "single points in r²SCAN, then r²SCAN+rVV10, then PBEsol, with the search for lower states, in our DFT code, 6 runs (111 atoms): 232 to 450 s each on 8 vCPUs (AMD EPYC 9755).", "single points in HSE06, then DD-PBE0, with the search for lower states, in our DFT code, 6 runs (111 atoms): 31 to 48 s each on one H100.", "relaxations of the film with the guest taken out, in r²SCAN at the searches' cutoff, in our DFT code, 2 runs (110 atoms): 419 to 455 s each on 4 vCPUs (AMD EPYC 9755).", "bands that could complete a lower chain, in r²SCAN at the searches' cutoff, in our DFT code (111 atoms): 53 s on one H100."]}